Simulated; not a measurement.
{"formula": "BaAcFeO4", "space_group": "I4mm", "property": "magnetic ground state among collinear orders", "method": {"name": "r²SCAN+U (U = 2.5 eV on Fe)", "program": "dft", "known_error": "On oxides and halides with a U in our tests, it told rightly whether a magnet has a net moment or is an antiferromagnet in 158 of 184, missed measured ordered moments by 0.3 μB on average, and gave an order to 10 of 11 that really have none."}, "notes": ["The moments are spins alone, and a site's is that within a sphere whose radius is about 0.4 of its atom's shortest bond.", "A label such as O1 counts that element's sites, in the structure's order.", "The values with spin–orbit coupling rest on a further run, with no atom moved and the spins started along c. All the others leave it out.", "In our tests on oxides, the gap in r²SCAN with a U missed measured ones by 0.5 eV on average, and was about as often too wide as too narrow."], "caution": "Some of these results are doubtful; see the notes after them.", "values": {"magnetic_order": "antiferromagnetic", "kind_of_order_is_decided_in_this_method": true, "net_moment_μB_per_formula_unit": 0.0, "site_moments_μB": {"Fe": [3.9, -3.9], "O1": [0.08, -0.08], "O2": [0.12, -0.12]}, "with_spin_orbit": {"sizes_of_spin_moments_μB": {"Fe": 3.9}}, "without_it_on_the_same_k_points": {"sizes_of_spin_moments_μB": {"Fe": 3.9}}, "list_of_orders": [{"order": "the ground state's order (spins opposed in all of the Fe–Fe pairs at 4.00 Å and half at 7.17 Å)", "energy_meV_per_magnetic_atom": -197}, {"order": "spins opposed in half of the Fe–Fe pairs at 4.00 Å and half at 7.17 Å", "energy_meV_per_magnetic_atom": -105}, {"order": "spins opposed in none of the Fe–Fe pairs at 4.00 Å and all at 7.17 Å", "energy_meV_per_magnetic_atom": -1.7}, {"order": "parallel spins", "energy_meV_per_magnetic_atom": 0}]}, "structure": {"cell": {"a": 3.983, "c": 13.205}, "sites": [["Ba", "2a", 0, 0, 0], ["Fe", "2a", 0, 0, 0.3626], ["Ac", "2a", 0, 0, 0.7178], ["O", "2a", 0, 0, 0.196], ["O", "2a", 0, 0, 0.5208], ["O", "4b", 0, 0.5, 0.3486]], "relaxed_in": "r²SCAN+U (U = 2.5 eV on Fe)", "starting_structure": "a calculated one from the Alexandria database"}, "ground_state": {"method": "r²SCAN+U", "program": "dft", "energy_above_hull_meV_per_atom": 0}, "notes_on_the_results": {"notes": ["By their coarse meshes of k-points, the list's energies can be several meV off.", "Spins are opposed in all of the Fe–Fe pairs at 3.98 Å and in none at 5.63 Å. The spins form alternating (110) layers, 2.8 Å apart. The pairs that O bridges at over 140° are Fe–O–Fe at 3.98 Å (169°), all opposed.", "This is the lowest state found from five collinear starts. The list's distances and energies, per Fe, are from rougher runs with fewer k-points, on the structure relaxed from parallel spins. With the two compared states relaxed and with the full k-points, this state lies 199 meV per Fe below parallel spins. The list leaves out the state without moments, which lies at +2455."]}}